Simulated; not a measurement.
{"guest": "H", "face": "NiSi(010)", "about": "H on the face and between the atoms under it. That bears on whether it gathers at the face of a growing film of NiSi, or is buried in it. The face was cut from the crystal with a = 5.16, b = 3.36, c = 5.60 Å, with Ni and Si outermost.", "coverage": "1 H atom in the cell, or 1.7 on each nm²", "method": "Plane-wave PAW DFT in VASP 6.6.1, with its usual datasets at 450 eV. rev-vdW-DF2 made the structures, from the proposals of the learned potential PET-MAD. RPBE, BEEF-vdW and r²SCAN+rVV10 are single points on those, with all lengths scaled to each one's own lattice. The face is an ideal one, in a small cell with no other defect, and energies are electronic unless they say otherwise. The slab is Ni28Si28, 10.0 Å thick with its lowest 16 atoms held, in a cell of 0.58 nm² by 23.6 Å. Its k-mesh is 3×3 for structures and 5×5 for energies, which are extrapolated from a Gaussian smearing of 0.2 eV, and have a dipole correction. The slab's runs have no spin, and each state was tested for a magnet from one start in rev-vdW-DF2. Against rev-vdW-DF2's, lengths are +1.0% in RPBE, +0.5% in BEEF-vdW, -0.8% in r²SCAN+rVV10. A depth is measured from the surface that a ball of radius 4 Å traces as it rolls over the film's nuclei. An atom is on the face where that is negative, shallow down to 2.15 Å, and deep from there to 4.3 Å.", "search": "PET-MAD relaxed 224 starts of the atom, on the face and under it, and found 25 minima that leave the other atoms on their sites. DFT relaxed the lowest few of each zone, and also started in up to three shallow holes where PET-MAD has no minimum. A zone's state is the lowest that ended there. Any structure in which whole planes of the film had slid was set aside, even if lower, since these values are for the unfaulted film. PET-MAD then tried 0 bands between near minima, and 0 pushes of the atom. A top is the highest saddle that DFT converged on the lowest route that was found between two states, and was followed down on both sides. A route may begin at any site on the face whose depth is less than −0.8 Å, since moves along the face are taken to be easier. A lower state or route may exist, and a hop this near the face needn't have the bulk's barrier.", "known_errors": ["Our check against measurements, mostly quoted ones, had only lone atoms in pure metals, with no halogen and only two on a lattice site. It added the interstitials' zero-point energies. For the deepest H's energy against the enthalpy of solution in the bulk, in 14 cases (H), rev-vdW-DF2 was off by a mean 0.11 eV (24% of their mean size), and by 21% in the changes between them, which met our mark. The first figure is 42% in RPBE, 52% in BEEF-vdW and 23% in r²SCAN+rVV10. For the face's state against the deepest, beside the enthalpy of segregation, in 15 cases (C, S, Si and H), rev-vdW-DF2 was off by a mean 0.29 eV (23% of their mean size), and by 56% in the changes between them, which missed our mark. The first figure is 25% in RPBE, 25% in BEEF-vdW and 30% in r²SCAN+rVV10. Those on a lattice site were off by 0.70 eV (50%) and 0.75 eV (79%), against measurements that we had marked beforehand as weak.", "For the barriers against measured ones, most of which are of diffusion in the bulk and were set beside the inner hop's, in 15 cases (C, H, N and O), rev-vdW-DF2 was off by a mean 0.24 eV (18% of their mean size), and by 34% in the changes between them, which missed our mark. The first figure is 17% in RPBE, 19% in BEEF-vdW and 19% in r²SCAN+rVV10.", "In random samples, the differences between a case's states and tops moved by a mean 0.01 eV (1% of their mean size) and at most 0.10 eV, in 174 cases, with two more k-points each way in rev-vdW-DF2. Lone atoms' formation energies then moved by a mean 0.01 eV (1% of their mean size) and at most 0.14 eV, in 171 cases. The Bader charges' grid wasn't tested.", "Our DFT code, a second code with its own datasets, differed on the energies between states and tops by a mean 0.02 eV (1% of their mean size) and at most 0.14 eV, in 122 cases, and in r²SCAN+rVV10 by a mean 0.02 eV (1% of their mean size) and at most 0.15 eV, in 122 cases. It didn't repeat the formation energies.", "On lattice sites, a larger slab moved those differences in rev-vdW-DF2 by a mean 0.11 eV (13% of their mean size) and at most 0.53 eV, in 18 cases, and the formation energies by a mean 0.09 eV (5% of their mean size) and at most 0.59 eV, in 20 cases.", "Between the atoms, a larger slab moved those differences in rev-vdW-DF2 by a mean 0.08 eV (4% of their mean size) and at most 0.37 eV, in 9 cases, and the formation energies by a mean 0.05 eV (4% of their mean size) and at most 0.20 eV, in 9 cases.", "With three times the starts, on the same potential, 1 of 119 states and 1 of 15 tops were new or over 0.05 eV lower."], "states": {"on the face": {"formation_energy_eV": {"from": "½ H2, in the gas", "rev-vdW-DF2": -0.41, "RPBE": -0.33, "BEEF-vdW": -0.36, "r²SCAN+rVV10": -0.52, "range": "0.19 eV, 47% of their mean size", "signs": "agree"}, "in_rev-vdW-DF2": {"depth_Å": -1.51, "height_over_the_clean_face's_outermost_atoms_Å": 1.44, "nearest_neighbours_Å": {"Si": [1.51]}, "bader_charge_e": -0.59, "largest_move_of_a_film_atom_Å": 0.09, "strain_energy_of_the_film_without_its_guests_on_the_structures_mesh_eV": 0.07, "wavenumbers_cm-1": "517 558 2021", "it_and_its_neighbours_Å": "H 0.00 0.00 1.44; Si 0.36 -0.57 0.09"}}, "shallow": {"formation_energy_eV": {"from": "½ H2, in the gas", "rev-vdW-DF2": 0.75, "RPBE": 0.89, "BEEF-vdW": 0.94, "r²SCAN+rVV10": 0.78, "range": "0.19 eV, 23% of their mean size", "signs": "agree"}, "energy_over_that_on_the_face_eV": {"rev-vdW-DF2": 1.15, "RPBE": 1.22, "BEEF-vdW": 1.3, "r²SCAN+rVV10": 1.29, "range": "0.15 eV, 12% of their mean size", "signs": "agree"}, "in_rev-vdW-DF2": {"depth_Å": 0.79, "height_over_the_clean_face's_outermost_atoms_Å": -0.97, "nearest_neighbours_Å": {"Ni": [1.57, 1.6], "Si": [1.77]}, "bader_charge_e": -0.34, "largest_move_of_a_film_atom_Å": 0.39, "strain_energy_of_the_film_without_its_guests_on_the_structures_mesh_eV": 0.27, "wavenumbers_cm-1": "779 1170 1488", "it_and_its_neighbours_Å": "H 0.00 0.00 -0.97; Ni 0.15 -1.27 -0.06; Ni -1.41 0.24 -1.68; Si 0.30 1.16 0.34"}}, "deep": {"formation_energy_eV": {"from": "½ H2, in the gas", "rev-vdW-DF2": 0.93, "RPBE": 1.04, "BEEF-vdW": 1.12, "r²SCAN+rVV10": 0.92, "range": "0.20 eV, 20% of their mean size", "signs": "agree"}, "energy_over_that_on_the_face_eV": {"rev-vdW-DF2": 1.34, "RPBE": 1.38, "BEEF-vdW": 1.48, "r²SCAN+rVV10": 1.44, "range": "0.14 eV, 10% of their mean size", "signs": "agree"}, "in_rev-vdW-DF2": {"depth_Å": 2.84, "height_over_the_clean_face's_outermost_atoms_Å": -3.26, "nearest_neighbours_Å": {"Ni": [1.65, 1.73, 1.79], "Si": [1.94, 2.02]}, "bader_charge_e": -0.23, "largest_move_of_a_film_atom_Å": 0.13, "strain_energy_of_the_film_without_its_guests_on_the_structures_mesh_eV": 0.17, "wavenumbers_cm-1": "590 767 1087", "it_and_its_neighbours_Å": "H 0.00 0.00 -3.26; Ni 1.30 -1.01 -3.31; Ni -0.25 0.48 -1.62; Ni -0.23 0.49 -4.97; Si 1.40 1.34 -3.29; Si -1.90 0.67 -3.28"}}}, "barriers": {"rates": "By transition-state theory for one atom, at kT/h over the highest in free energy of the top and the two states, with no tunnelling or count of equivalent paths. Only that atom vibrates, harmonically and as in rev-vdW-DF2, with modes under 50 cm⁻¹ raised to that. At a top it has the two modes across its own motion.", "°C": [200, 300, 400], "from the face to the shallow state": {"route": "PET-MAD had no route, so DFT searched from the straight line between the buried state and a near site on the face.", "inward": {"barrier_eV": {"rev-vdW-DF2": 1.3, "RPBE": 1.35, "BEEF-vdW": 1.43, "r²SCAN+rVV10": 1.44, "range": "0.14 eV, 10% of their mean size"}, "rev-vdW-DF2_zero_point_change_to_the_top_eV": -0.03, "rev-vdW-DF2_prefactor_at_300_°C_per_s": "7.2e+12", "log10_rate_constant_per_s": {"rev-vdW-DF2": [-0.7, 1.7, 3.4], "RPBE": [-1.2, 1.3, 3.0], "BEEF-vdW": [-2.0, 0.6, 2.4], "r²SCAN+rVV10": [-2.2, 0.4, 2.3], "range": [1.5, 1.3, 1.1]}}, "outward": {"barrier_eV": {"rev-vdW-DF2": 0.15, "RPBE": 0.13, "BEEF-vdW": 0.13, "r²SCAN+rVV10": 0.15, "range": "0.02 eV, 14% of their mean size"}, "rev-vdW-DF2_zero_point_change_to_the_top_eV": -0.06, "rev-vdW-DF2_prefactor_at_300_°C_per_s": "1.0e+13", "log10_rate_constant_per_s": {"rev-vdW-DF2": [12.0, 12.2, 12.4], "RPBE": [12.2, 12.4, 12.5], "BEEF-vdW": [12.2, 12.4, 12.5], "r²SCAN+rVV10": [11.9, 12.2, 12.3], "range": [0.3, 0.2, 0.2]}}, "top_in_rev-vdW-DF2": {"depth_Å": 0.7, "height_over_the_clean_face's_outermost_atoms_Å": -0.89, "nearest_neighbours_Å": {"Ni": [1.55, 1.96], "Si": [1.77]}, "bader_charge_e": -0.32, "largest_move_of_a_film_atom_Å": 0.42, "strain_energy_of_the_film_without_its_guests_on_the_structures_mesh_eV": 0.32, "wavenumbers_cm-1": "1061 1484", "it_and_its_neighbours_Å": "H 0.00 0.00 -0.89; Ni -0.36 -1.27 -0.08; Si -0.44 1.19 0.34; Ni 1.79 0.19 -0.13"}, "minima_on_its_two_sides_in_rev-vdW-DF2": {"outer": {"is": "on the face", "depth_Å": -1.07, "eV_against_the_top_on_the_structures_mesh": -0.74}, "inner": {"is": "shallow", "depth_Å": 0.82, "eV_against_the_top_on_the_structures_mesh": -0.15}}}, "from the shallow state to the deep state": {"route": "PET-MAD had no route, so DFT searched from the straight line between the two states.", "inward": {"barrier_eV": {"rev-vdW-DF2": 0.35, "RPBE": 0.35, "BEEF-vdW": 0.37, "r²SCAN+rVV10": 0.32, "range": "0.05 eV, 14% of their mean size"}, "rev-vdW-DF2_zero_point_change_to_the_top_eV": -0.06, "rev-vdW-DF2_prefactor_at_300_°C_per_s": "1.3e+13", "log10_rate_constant_per_s": {"rev-vdW-DF2": [10.0, 10.6, 11.1], "RPBE": [10.0, 10.6, 11.0], "BEEF-vdW": [9.7, 10.4, 10.9], "r²SCAN+rVV10": [10.2, 10.8, 11.2], "range": [0.5, 0.4, 0.3]}}, "outward": {"barrier_eV": {"rev-vdW-DF2": 0.16, "RPBE": 0.19, "BEEF-vdW": 0.19, "r²SCAN+rVV10": 0.18, "range": "0.03 eV, 17% of their mean size"}, "rev-vdW-DF2_zero_point_change_to_the_top_eV": 0.0, "rev-vdW-DF2_prefactor_at_300_°C_per_s": "1.0e+13", "log10_rate_constant_per_s": {"rev-vdW-DF2": [11.2, 11.6, 11.8], "RPBE": [10.9, 11.3, 11.6], "BEEF-vdW": [10.9, 11.3, 11.6], "r²SCAN+rVV10": [11.0, 11.4, 11.7], "range": [0.3, 0.3, 0.2]}}, "top_in_rev-vdW-DF2": {"depth_Å": 2.03, "height_over_the_clean_face's_outermost_atoms_Å": -2.38, "nearest_neighbours_Å": {"Ni": [1.56, 1.57], "Si": [1.84]}, "bader_charge_e": -0.31, "largest_move_of_a_film_atom_Å": 0.28, "strain_energy_of_the_film_without_its_guests_on_the_structures_mesh_eV": 0.31, "wavenumbers_cm-1": "537 1899", "it_and_its_neighbours_Å": "H 0.00 0.00 -2.38; Ni 0.88 -0.72 -3.44; Ni -0.83 0.92 -1.41; Si -0.75 -1.46 -1.53"}, "minima_on_its_two_sides_in_rev-vdW-DF2": {"outer": {"is": "shallow", "depth_Å": 1.33, "eV_against_the_top_on_the_structures_mesh": -0.25}, "inner": {"is": "deep", "depth_Å": 2.42, "eV_against_the_top_on_the_structures_mesh": -0.12}}}}, "run_times": ["rev-vdW-DF2 single points on a crystal at several volumes in VASP (8 atoms): 1,259 s on 16 vCPUs (AMD EPYC).", "RPBE single points on a crystal at several volumes in VASP (8 atoms): 200 s on 16 vCPUs (AMD EPYC).", "BEEF-vdW single points on a crystal at several volumes in VASP (8 atoms): 592 s on 16 vCPUs (AMD EPYC).", "r²SCAN+rVV10 single points on a crystal at several volumes in VASP (8 atoms): 719 s on 16 vCPUs (AMD EPYC).", "a search with the learned potential PET-MAD, 4 runs (56 to 57 atoms): 26 to 241 s each on 16 vCPUs (AMD EPYC, Intel Xeon).", "rev-vdW-DF2 relaxation of a slab in VASP, with the learned potential PET-MAD choosing the steps, 17 runs (56 to 57 atoms): 328 to 1,159 s each on 16 vCPUs (AMD EPYC, Intel Xeon).", "rev-vdW-DF2 single point on a slab in VASP, with Bader's charges by critic2, 8 runs (56 to 57 atoms): 396 to 727 s each on 16 vCPUs (AMD EPYC, Intel Xeon).", "RPBE, BEEF-vdW and r²SCAN+rVV10 single points on a slab in VASP, 6 runs (56 to 57 atoms): 1,697 to 3,038 s each on 16 vCPUs (AMD EPYC, Intel Xeon).", "rev-vdW-DF2 test for spin in VASP (56 atoms): 1,442 s on 16 vCPUs (AMD EPYC).", "rev-vdW-DF2 test for spin, force constants of a guest, and single point without it in VASP, 6 runs (57 atoms): 2,382 to 6,912 s each on 16 vCPUs (AMD EPYC, Intel Xeon).", "rev-vdW-DF2 band between two minima in VASP, with the learned potential PET-MAD choosing the steps, 2 runs (57 atoms): 1,636 to 3,142 s each on 32 vCPUs (AMD EPYC).", "rev-vdW-DF2 relaxation of a molecule, and its single points in four functionals, in VASP (2 atoms): 132 s on 16 vCPUs (AMD EPYC)."]}